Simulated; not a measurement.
{"formula": "MnZrSe4", "space_group": "C2/m", "property": "orbital make-up of the electronic states", "method": {"name": "r²SCAN+rVV10, with Löwdin's projections of the states", "program": "our DFT code", "known_error": "In our tests on 61 crystals, our DFT code and VASP agreed within 0.05 eV on a centre and 1 point on a share nine times in ten, but another choice of orbitals often changes a share by 10 to 60% of itself, and typically moves a centre by 0.1 eV, or by 0.3 for an early metal's d and 0.7 for a metal's p."}, "notes": ["Our DFT code projects the states on free atoms' orbitals, made orthogonal by Löwdin's method, and our own script averages over energy, so counts and shares are approximate.", "A shell's centre is the mean energy of the middle 80% of its filled states, over all its element's atoms, and its marks are the means around their 10% and 90% points. Its count includes its share of the bonds, so a formally empty shell has one too.", "Energies are from the Fermi level, and states are counted down to −12 eV, or −17 for Zr 4d and Se 4p. A shell may have gaps between its marks, so its centre is a mean and needn't be a level. Weight in a distant band can pull a mark far out, and the centre too.", "Densities of states are of both spins, and are converged to about 5%, except beside narrow peaks and in dips. Those at the Fermi level are averaged over about 0.1 eV, so beside a steep edge they take in its tail.", "The rest of the states lies in shells that aren't named, such as most elements' outer s, or in no orbital, as between the atoms. Most metals' empty p shells aren't projected on, so their neighbours' counts and shares take in part of that weight.", "These states are calculated without spin–orbit coupling, which would split Se 4p.", "The remaining notes are on the crystal's structure and ground state.", "Without a U, r²SCAN+rVV10 can turn an insulating sulfide or selenide with moments into a metal, as r²SCAN did GaV₄S₈ in our tests, though most such metals had no gap in HSE06 either.", "r²SCAN+rVV10 can give a metal moments that are too large, or that the real one lacks, and can choose the wrong order."], "structure": {"cell": {"a": 13.603, "b": 3.686, "c": 6.288, "beta": 116.79}, "sites": [["Mn", "2a", 0, 0, 0], ["Zr", "2d", 0, 0.5, 0.5], ["Se", "4i", 0.1274, 0, 0.4416], ["Se", "4i", 0.3776, 0, 0.0262]], "relaxed_in": "r²SCAN+rVV10", "starting_structure": "a calculated one from the Alexandria database"}, "values": {"filled_shells": {"Mn 3d": {"electrons_per_atom": 5.3, "centre_eV": -3.5, "lower_mark_eV": -4.6, "upper_mark_eV": -2.0}, "Zr 4d": {"electrons_per_atom": 2.7, "centre_eV": null, "lower_mark_eV": null, "upper_mark_eV": -1.4}, "Se 4p": {"electrons_per_atom": 4.5, "centre_eV": -2.74, "lower_mark_eV": -4.6, "upper_mark_eV": -0.9}}, "states_at_the_fermi_level_per_eV_per_atom": 0.22, "mean_states_per_eV_per_atom_in_ranges_from_the_fermi_level": {"−1.5 to 0 eV": 0.52, "−0.3 to 0 eV": 0.25, "0 to 0.3 eV": 0.23, "0 to 1.5 eV": 0.44}, "shares_at_the_fermi_level_percent": {"Se 4p": 77, "Mn 3d": 14, "Zr 4d": 7, "the rest": 3}, "states_at_the_fermi_level_per_eV_per_atom_of_its_element": {"Mn 3d": 0.18, "Zr 4d": 0.09, "Se 4p": 0.26}}, "ground_state": {"method": "r²SCAN+rVV10", "program": "our DFT code", "energy_above_hull_meV_per_atom": 81, "magnetic_order": "ferromagnetic"}, "notes_on_the_results": {"notes": ["Part of Zr 4d lies far down, among the s bands, which pull its lower mark down to −9.7 eV, and can pull its centre too, which comes out at −3.28 eV, so neither is given as a value.", "Within 1.5 eV of the Fermi level the density of states, per eV and atom and averaged over about 0.1 eV, is highest (0.85) at −1.20 eV. Within 1.5 eV of the Fermi level it is lowest (0.21) at +0.05 eV."]}, "run_times": {"this_property": ["Our DFT code, r²SCAN+rVV10 single point with density of states (6 atoms, 700 k-points, 4,332-point k-mesh for the density of states, spin-polarised): 1.8 min on 16 vCPUs (AMD EPYC)."]}}